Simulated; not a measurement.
{"formula": "Nb6MnRu5", "space_group": "Immm", "property": "Bader charges", "method": {"name": "r²SCAN, with Bader's analysis of the density", "program": "our DFT code", "known_error": "In our tests on over 100 crystals, our DFT code's and VASP's mean charges of an element differed by 0.01 e in the median, and by about 0.3 e at most, in perchlorates, where our DFT code's match a calculation with all the electrons."}, "notes": ["Sites are numbered by element in the order of the structure's list, and are given only where an element's atoms differ by 0.05 e or more.", "A Bader charge is not an oxidation state: in a salt it's usually smaller, and in an alloy it also counts how the atoms share the space.", "Our own script averages the atoms' charges, and gives any maximum of the density on a bond between two like atoms of a non-metal or metalloid to those atoms.", "Electrons between the atoms, as in an electride, count as an atom's unless the density has a maximum there.", "The remaining notes are on the crystal's structure and ground state.", "r²SCAN can give a metal moments that are too large, or that the real one lacks, and can choose the wrong order."], "structure": {"cell": {"a": 4.448, "b": 6.249, "c": 13.509}, "sites": [["Nb", "4g", 0, 0.2407, 0], ["Nb", "8l", 0, 0.2559, 0.3381], ["Mn", "2b", 0, 0.5, 0.5], ["Ru", "2c", 0.5, 0.5, 0], ["Ru", "4i", 0, 0, 0.1759], ["Ru", "4j", 0.5, 0, 0.3335]], "relaxed_in": "r²SCAN", "starting_structure": "a calculated one from the Alexandria database"}, "values": {"mean_charges_e": {"Nb": 1.03, "Mn": -0.33, "Ru": -1.17}, "charges_of_unlike_sites_e": {"Nb1": 0.94, "Nb2": 1.08, "Ru1": -1.24, "Ru2": -1.2, "Ru3": -1.11}, "mean_basin_volumes_Å3": {"Nb": 13.7, "Mn": 13.4, "Ru": 18.5}}, "ground_state": {"method": "r²SCAN", "program": "our DFT code", "energy_above_hull_meV_per_atom": 93, "magnetic_order": "antiferromagnetic"}, "run_times": {"this_property": ["Our DFT code, r²SCAN single point with Bader charges (24 atoms, 240 k-points, spin-polarised): 2.2 min on 16 vCPUs (Intel Xeon)."]}}